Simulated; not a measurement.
{"formula": "Sr5SeS4", "space_group": "C2/m", "property": "point defect", "of": {"defect": "interstitial Se"}, "method": {"name": "DD-RSH-CAM supercell at one k-point, with the atoms held where r²SCAN+rVV10 left them after a search in PBEsol, and corrected for its size", "program": "VASP 6.6.1, with our DFT code for the band gap and the permittivities, and pydefect 0.10.1 for the correction"}, "notes": ["Charges from +2 to −2 were calculated, in a supercell of 50 atoms whose images lie 10.5 Å apart. There, at one mean-value k-point, away from Γ, VASP relaxed 24 defect structures with PBEsol, and then, with r²SCAN+rVV10, the best at each charge that the defect held. A relaxation stops, often at its first step in the second functional, once it is predicted to gain under 4 meV more in the first or 8 meV in the second, and that gain is counted. One that runs out of steps may have up to 50 meV left. The size correction (after Kumagai and Oba) uses a static permittivity of 10.3.", "Only its likeliest places were calculated, so a lower one may have been missed. Only the nearest neighbours are listed, so longer bonds may be left out.", "The remaining notes are on the crystal's structure and ground state.", "The gap in r²SCAN+rVV10 is typically 20 to 30% too narrow, by our tests."], "caution": "Some of these results are doubtful; see the notes after them.", "values": {"host_band_gap_eV": 4.07, "stable_charges": [2, 0, -2], "further_charges_may_be_stable": true, "transition_levels": [{"charges": "+2/0", "above_valence_band_eV": 0.86, "below_conduction_band_eV": 3.21}, {"charges": "0/-2", "above_valence_band_eV": 3.77, "below_conduction_band_eV": 0.3}]}, "structure": {"cell": {"a": 14.216, "b": 4.285, "c": 10.502, "beta": 119.5}, "sites": [["Sr", "2a", 0, 0, 0], ["Sr", "4i", 0.2019, 0, 0.8045], ["Sr", "4i", 0.3969, 0, 0.6034], ["Se", "2c", 0, 0, 0.5], ["S", "4i", 0.2007, 0, 0.2981], ["S", "4i", 0.4008, 0, 0.0996]], "relaxed_in": "r²SCAN+rVV10", "starting_structure": "a calculated one from the Alexandria database"}, "ground_state": {"method": "r²SCAN+rVV10", "program": "our DFT code", "energy_above_hull_meV_per_atom": 5, "magnetic_order": "none"}, "notes_on_the_results": {"notes": ["VASP then ran DD-RSH-CAM on six of the defect's structures and on the perfect cell, with the atoms held. Those are the states that were stable in r²SCAN or might become so, and the hybrid hasn't tested any other charge. The valence-band top is the perfect cell's highest level, moved by r²SCAN's step from its k-point to the true top, and the gap of 4.1 eV is DD-RSH-CAM's by our DFT code. DD-RSH-CAM's share of exact exchange falls from 100% at short range to 23% at long range, which is the inverse of the crystal's electronic permittivity, and is half way between at 0.4 Å.", "As the Fermi level rises through the gap, the defect's charge goes from +2 to 0, then −2. (+2/0) lies 0.86 eV above the valence-band top and 3.21 eV below the conduction-band bottom. It takes more than one electron at once, but there the charge +1 lies 0.08 eV higher, so near that a negative U isn't shown. (0/−2) lies 3.77 eV above the valence-band top and 0.30 eV below the conduction-band bottom. It takes more than one electron at once (negative U), and there the charge −1 lies 0.19 eV higher.", "Counting from the valence-band top, the study from r²SCAN+rVV10's energies, in HSE06's gap of 3.3 eV, has (+2/0) at 0.52 eV; (0/−2) at 3.23 eV. That puts (+2/0) 2.77 eV and (0/−2) 0.06 eV below HSE06's conduction-band bottom.", "At a charge of −2, it has 4 Sr at 2.76 Å and 4 S at 3.10 to 3.14 Å. At a charge of 0, it has 1 S at 2.23 Å, and one S atom has moved 0.9 Å away from it. At a charge of +2, it has 1 S at 2.47 Å, 2 Se at 2.53 Å and 1 Sr at 2.79 Å, and one Sr atom has moved 0.9 Å away from it.", "At a charge of +1, DD-RSH-CAM leaves a force of 0.7 eV/Å, net of any in the perfect cell, on an atom of a localised state that misses being stable by 0.08 eV, so that state might gain up to some tenths of an eV by relaxing.", "That near the conduction-band bottom, and at so high a charge, (0/−2) may not lie in the gap at all, given the error of the correction for the cell's size."], "on_the_method": {"known_error": "This sort of defect wasn't checked systematically, but donors' levels deeper than 0.1 eV were 0.4 eV from measured ones on average, and anion vacancies' 0.2 eV."}}, "run_times": {"this_property": ["Our DFT code, r²SCAN DFPT permittivity and Born charges with their ground state (10 atoms, 36 k-points, further k-points of its own for the field's response): 18 s on 16 vCPUs (AMD EPYC).", "Our DFT code, RPA@r²SCAN dielectric matrix at one q-point with its ground state (10 atoms, 3 k-points, 1,161 empty bands, 150 eV screening cutoff): 21 s on 16 vCPUs (Intel Xeon).", "Our DFT code, DD-RSH-CAM single point (10 atoms, 36 k-points): 36 s on 16 vCPUs (AMD EPYC).", "Our DFT code, DD-RSH-CAM's screened stand-in single point with band energies (10 atoms, 36 k-points, bands at 1 k-point): 63 s on 16 vCPUs (AMD EPYC).", "Our DFT code, r²SCAN single point, 2 runs (10 atoms): 6 s (36 k-points) and 16 s (144 k-points) on 4 vCPUs (AMD EPYC).", "Our DFT code, r²SCAN single point with band energies (10 atoms, 36 k-points, bands at 86 k-points): 8 s on 16 vCPUs (AMD EPYC).", "Our DFT code, r²SCAN single point with band energies (10 atoms, 36 k-points, bands at 33 k-points): 13 s on 4 vCPUs (AMD EPYC).", "Our DFT code, HSE06 single point with band energies (10 atoms, 36 k-points, bands at 1 k-point): 43 s on 16 vCPUs (Intel Xeon).", "Our DFT code, r²SCAN single point with band energies (10 atoms, 81 k-points, bands at 4 k-points): 12 s on 4 vCPUs (Intel Xeon).", "Our DFT code, r²SCAN DFPT Γ-point phonons, permittivity and Born charges with their ground state (10 atoms, 36 k-points, further k-points of its own for the field's response): 22 s on 16 vCPUs (Intel Xeon).", "pydefect, finite-size charge corrections, 35 runs: 2 to 5 s each on 4 vCPUs (AMD EPYC), summing to 1.8 min.", "Its runs, timed or not, include those on the perfect crystal, and the semilocal search for the defect's structures."]}}